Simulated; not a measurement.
{"formula": "YSc5Mg4", "space_group": "P4/mmm", "property": "orbital make-up of the electronic states", "method": {"name": "r²SCAN, with Löwdin's projections of the states", "program": "our DFT code", "known_error": "In our tests on 61 crystals, our DFT code and VASP agreed within 0.05 eV on a centre and 1 point on a share nine times in ten, but another choice of orbitals often changes a share by 10 to 60% of itself, and typically moves a centre by 0.1 eV, or by 0.3 for an early metal's d and 0.7 for a metal's p."}, "notes": ["Our DFT code projects the states on free atoms' orbitals, made orthogonal by Löwdin's method, and our own script averages over energy, so counts and shares are approximate.", "A shell's centre is the mean energy of the middle 80% of its filled states, over all its element's atoms, and its marks are the means around their 10% and 90% points. Its count includes its share of the bonds, so a formally empty shell has one too.", "Energies are from the Fermi level, and states are counted down to −17 eV. A shell may have gaps between its marks, so its centre is a mean and needn't be a level. Weight in a distant band can pull a mark far out, and the centre too.", "Densities of states are of both spins, and are converged to about 5%, except beside narrow peaks and in dips. Those at the Fermi level are averaged over about 0.1 eV, so beside a steep edge they take in its tail.", "The rest of the states lies in shells that aren't named, such as most elements' outer s, or in no orbital, as between the atoms. Most metals' empty p shells aren't projected on, so their neighbours' counts and shares take in part of that weight.", "The d shells of Y and Sc are wide enough to take in part of the neighbours' states, so their weight in the filled states and at the Fermi level can be too high."], "caution": "The crystal's structure or ground state is in some doubt; see the notes after the results.", "values": {"filled_shells": {"Y 4d": {"electrons_per_atom": 2.3, "centre_eV": -0.86, "lower_mark_eV": -2.1, "upper_mark_eV": -0.2}, "Sc 3d": {"electrons_per_atom": 2.0, "centre_eV": -0.86, "lower_mark_eV": -2.4, "upper_mark_eV": -0.1}}, "states_at_the_fermi_level_per_eV_per_atom": 0.96, "mean_states_per_eV_per_atom_in_ranges_from_the_fermi_level": {"−1.5 to 0 eV": 0.92, "−0.3 to 0 eV": 1.21, "0 to 0.3 eV": 0.87, "0 to 1.5 eV": 1.04}, "shares_at_the_fermi_level_percent": {"Sc 3d": 67, "Y 4d": 11, "the rest": 22}, "states_at_the_fermi_level_per_eV_per_atom_of_its_element": {"Y 4d": 1.05, "Sc 3d": 1.28}}, "structure": {"cell": {"a": 3.57, "c": 19.235}, "sites": [["Y", "1a", 0, 0, 0], ["Sc", "1d", 0.5, 0.5, 0.5], ["Sc", "2h", 0.5, 0.5, 0.1209], ["Sc", "2h", 0.5, 0.5, 0.3105], ["Mg", "2g", 0, 0, 0.2162], ["Mg", "2g", 0, 0, 0.4052]], "relaxed_in": "r²SCAN", "starting_structure": "a calculated one from the Alexandria database"}, "ground_state": {"method": "r²SCAN", "program": "our DFT code", "energy_above_hull_meV_per_atom": 34, "magnetic_order": "ferrimagnetic", "kind_of_order_is_decided_in_this_method": false}, "notes_on_the_results": {"notes": ["Within 1.5 eV of the Fermi level the density of states, per eV and atom and averaged over about 0.1 eV, is highest (1.79) at the upper end of that range. Within 1.5 eV of the Fermi level it is lowest (0.52) at −1.30 eV.", "The remaining notes are on the crystal's structure and ground state.", "DFT often gives a metal weak moments that the real one lacks, so this one's may not be real.", "In its magnetic order, a distortion strains the crystal by up to 0.6%, which is averaged out in the structure that is given."]}, "run_times": {"this_property": ["Our DFT code, r²SCAN single point with density of states (20 atoms, 150 k-points, 684-point k-mesh for the density of states, spin-polarised): 4.1 min on 16 vCPUs (AMD EPYC)."]}}